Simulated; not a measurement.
{"formula": "AmVS3", "space_group": "Pnma", "property": "magnetic ground state among collinear orders", "method": {"name": "r²SCAN", "program": "dft", "known_error": "On compounds of Ce, Yb and the actinides in our tests, it told rightly whether a magnet has a net moment or is an antiferromagnet in 29 of 41, and gave moments to 30 of 43 that have no magnetic order."}, "notes": ["The moments are spins alone, and a site's is that within a sphere whose radius is about 0.4 of its atom's shortest bond.", "A label such as S1 counts that element's sites, in the structure's order.", "The values with spin–orbit coupling rest on a further run, with no atom moved and the spins started along c. All the others leave it out.", "The polarisation is averaged over about 0.1 eV.", "Nearly all the compounds of Am from which the hull is built are copies of like elements' compounds, so a missing competing phase is likelier than usual.", "A partly filled 5f shell has several states in r²SCAN, and a calculation can end in one that is up to 0.1 eV per atom above the lowest, with another gap and another ranking of the magnetic orders. In our tests against measurement, r²SCAN bound trivalent americium too weakly, by about 0.8 eV for each Am atom, and tetravalent by 0.4. So it can make americium divalent where it really isn't.", "The moments on americium are the spins alone, without the orbital moment. In trivalent americium, the usual kind, the orbital moment cancels the spin, so americium may really have no moment.", "Without a U, r²SCAN can turn an insulating sulfide or selenide with moments into a metal, as r²SCAN did GaV₄S₈ in our tests, though most such metals had no gap in HSE06 either.", "r²SCAN can give a metal moments that are too large, or that the real one lacks, and can choose the wrong order."], "caution": "Some of these results are doubtful; see the notes after them.", "structure": {"cell": {"a": 7.731, "b": 3.732, "c": 13.142}, "sites": [["Am", "4c", 0.083, 0.25, 0.1696], ["V", "4c", 0.3552, 0.25, 0.9507], ["S", "4c", 0.2027, 0.25, 0.7905], ["S", "4c", 0.3357, 0.25, 0.5033], ["S", "4c", 0.473, 0.25, 0.1124]], "relaxed_in": "r²SCAN", "starting_structure": "a guess, made by putting other elements into another crystal's structure, with its cell estimated from like compounds, by learned potentials and a fit to DFT's volumes"}, "values": {"magnetic_order": "ferromagnetic", "kind_of_order_is_decided_in_this_method": true, "net_moment_μB_per_formula_unit": 8.0, "magnetisation_T": 0.98, "site_moments_μB": {"Am": 6.11, "V": 1.57, "S1": -0.12, "S2": -0.12, "S3": -0.11}, "spin_polarisation_at_fermi_level_percent": 100, "whole_band_gap_of_the_insulating_spin_eV": 0.94, "with_spin_orbit": {"sizes_of_spin_moments_μB": {"Am": 5.88, "V": 1.59}, "net_spin_moment_μB_per_formula_unit": 7.85}, "without_it_on_the_same_k_points": {"sizes_of_spin_moments_μB": {"Am": 6.11, "V": 1.57}, "net_spin_moment_μB_per_formula_unit": 8.0}, "list_of_orders": [{"order": "parallel spins", "energy_meV_per_magnetic_atom": 0}, {"order": "spins opposed in none of the Am–V pairs at 3.56 Å, half at 4.17 Å, none at 5.16 Å, all at 5.29 Å and all of the Am–Am pairs at 5.77 Å", "energy_meV_per_magnetic_atom": 19.8}, {"order": "spins opposed in all of the Am–V pairs at 3.56 Å, 1/4 at 4.17 Å, all at 5.16 Å, half at 5.29 Å and half of the Am–Am pairs at 5.77 Å", "energy_meV_per_magnetic_atom": 27}, {"order": "Am opposed to V (spins opposed in all of the Am–V pairs at 3.56 Å, all at 4.17 Å, all at 5.16 Å, all at 5.29 Å and none of the Am–Am pairs at 5.77 Å)", "energy_meV_per_magnetic_atom": 31}]}, "ground_state": {"method": "r²SCAN", "program": "dft", "energy_above_hull_meV_per_atom": 26}, "notes_on_the_results": {"notes": ["By their coarse meshes of k-points, the list's energies can be several meV off.", "The pairs that S bridges at over 140° are Am–S–V at 5.16 Å (144°) and 5.29 Å (173°); and Am–S–Am at 5.77 Å (157°).", "This is the lowest state found from 18 collinear starts. The list's distances and energies, per Am or V atom, are from rougher runs with fewer k-points, on the structure relaxed from parallel spins. With the two compared states relaxed and with the full k-points, the best other state lies 19.0 meV per Am or V atom higher. The list leaves out further states, from +29 up.", "It is a half-metal, with its gap in the minority spin. r²SCAN puts the filled 5f levels of americium too high and the empty ones too low, which can close a gap, and then makes its magnetic order and spin polarisation unreliable."]}}